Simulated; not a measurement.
{"formula": "BeCl2", "space_group": "Ibam", "property": "effective masses", "method": {"name": "r²SCAN+rVV10 without spin–orbit coupling or phonons, as the bare bands' conductivity masses, averaged over each edge's carriers at 300 K", "program": "The DFT code and BoltzTraP2 26.3.1", "known_error": "We have no test on bands as narrow as its holes', whose masses depend strongly on the functional, and whose real carriers often hop as small polarons, while in our tests the electrons' masses of 12 semiconductors were 8% off HSE06's."}, "notes": ["A carrier's mass is the harmonic mean over directions.", "The distance to the next band is the least at one k-point, among the states within 0.1 eV of the edge.", "Coordinates of k are in the reciprocal axes of the conventional cell.", "The remaining notes are on the crystal's structure and ground state.", "A real form can lie above another if it is made at high pressure or temperature. DFT can also misrank two forms, as r²SCAN puts rutile above anatase, and hcp Co above bcc.", "The gap of a halide in r²SCAN+rVV10 is typically 25 to 35% too narrow, by our tests."], "caution": "The crystal's structure or ground state is in some doubt; see the notes after the results.", "values": {"electron_mass_mₑ": 0.62, "electron_masses_by_direction_mₑ": {"along c": 0.55, "along a": 0.63, "along b": 0.71}, "electron_density_of_states_mass_mₑ": 0.62, "effective_density_of_conduction_states_at_300_K_per_cm3": 1.2e+19, "conduction_bottom_at": "Γ", "distance_to_the_next_conduction_band_eV": 0.28, "hole_mass_mₑ": 3.6, "hole_masses_by_direction_mₑ": {"along a": 2.5, "along c": 2.6, "along b": 30}, "hole_density_of_states_mass_mₑ": 6.1, "effective_density_of_valence_states_at_300_K_per_cm3": 3.8e+20, "valence_top_at": "near k = (0.53, 0, 0)", "distance_to_the_next_valence_band_eV": 0.35}, "structure": {"cell": {"a": 5.155, "b": 9.693, "c": 5.204}, "sites": [["Be", "4a", 0, 0, 0.25], ["Cl", "8j", 0.2129, 0.1135, 0]], "relaxed_in": "r²SCAN+rVV10", "starting_structure": "a measured one from the Crystallography Open Database"}, "ground_state": {"method": "r²SCAN+rVV10", "program": "dft", "energy_above_hull_meV_per_atom": 16, "magnetic_order": "none"}, "notes_on_the_results": {"notes": ["The remaining notes are on the crystal's structure and ground state.", "The crystal lies 16 meV per atom above another structure of this formula, a measured one (COD 1526854) in space group I4_1/acd."]}, "run_times": {"this_property": ["r²SCAN+rVV10 single point with band energies, 2 runs (6 atoms, 75 k-points): 5 s (bands at 77 k-points) and 7 s (bands at 97 k-points) on 4 vCPUs (AMD EPYC).", "r²SCAN+rVV10 single point with band energies, 3 runs (6 atoms, 75 k-points): from 6 s to 7 s (both of those: bands at 320 k-points) on 16 vCPUs (AMD EPYC), summing to 20 s.", "BoltzTraP2, band interpolation and Boltzmann transport (6 atoms, 6 bands, 423 irreducible k-points): 9 s on 4 vCPUs (AMD EPYC).", "Together these used 6.7 vCPU-minutes."]}}